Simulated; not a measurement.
{"formula": "Ca3Al2Si3O12", "space_group": "Ia-3d", "property": "relaxed structure and ground state", "method": {"name": "RPBE", "program": "dft", "in_general": "The crystal is relaxed with density functional theory in a plane-wave PAW code, using RPBE, a GGA functional, with spin. DFT starts from a learned potential's guess (PET-MAD or PET-OMat) where that lies near the starting structure, and from the starting structure too where the guess goes far. A few collinear magnetic orders are tried wherever a moment survives, and the relaxation keeps the starting symmetry unless such an order lowers it. All this is at 0 K, for perfectly ordered crystals, without zero-point energy, spin–orbit coupling, a Hubbard U or long-range dispersion forces."}, "structure": {"cell": {"a": 12.077}, "sites": [["Ca", "24c", 0.125, 0, 0.25], ["Al", "16a", 0, 0, 0], ["Si", "24d", 0.375, 0, 0.25], ["O", "96h", 0.038, 0.044, 0.6516]], "relaxed_in": "RPBE", "starting_structure": "a measured one from the Crystallography Open Database", "before_relaxation": {"space_group": "Ia-3d", "cell": {"a": 11.847}, "sites": [["Ca", "24c", 0.125, 0, 0.25], ["Al", "16a", 0, 0, 0], ["Si", "24d", 0.375, 0, 0.25], ["O", "96h", 0.0382, 0.0453, 0.6514]]}}, "values": {"volume_Å3_per_atom": 11.01, "density_g_per_cm3": 3.4, "formation_energy_eV_per_atom": -2.816, "band_gap_eV": 4.95, "least_direct_gap_eV": 4.95, "magnetic_order": "none"}, "measured": ["Measured at 293 K: a = 11.847 Å (Geiger and Armbruster, American Mineralogist 82, 740, 1997; COD 9001868). The relaxed volume is 5.9% larger. In the measured cell, the relaxed fractional coordinates put every atom within 0.02 Å of its measured place."], "notes_on_the_results": {"notes": ["Relaxed Ca₃Al₂Si₃O₁₂: space group Ia-3d, 80 atoms in the primitive cell, 11.01 Å³ per atom, 3.40 g/cm³", "Neighbours: Ca has 8 O (4 at 2.36 and 4 at 2.55 Å). Al has 6 O at 1.96 Å [AlO₆ octahedron]. Si has 4 O at 1.67 Å [SiO₄ tetrahedron, angles 102 to 113°]. O has 1 Si at 1.67 Å, 1 Al at 1.96 Å (Si–O–Al 136°) and 2 Ca at 2.36 and 2.55 Å. The shortest Ca–Si distance is 3.02 Å, Ca–Al 3.38 Å, Al–Si 3.38 Å, Ca–Ca 3.70 Å and Si–Si 3.70 Å.", "Formation energy: −2.816 eV per atom, from fcc Ca (space group Fm-3m), fcc Al (space group Fm-3m), Si (space group Fd-3m) and O₂ molecules.", "Magnetism: no moments survive from a start with parallel spins.", "Band gap (RPBE): 4.95 eV, direct, at Γ."]}, "run_times": {"this_calculation": ["The learned potential PET-MAD, first guess at the structure, which DFT may not use (80 atoms): 11 s on 4 vCPUs (Intel Xeon).", "RPBE single point, 2 runs (80 atoms): 14 s (4×4×4 k-mesh) and 53 s (3×3×3 k-mesh, spin-polarised) on 16 vCPUs (Intel Xeon).", "RPBE relaxation (80 atoms, 3×3×3 k-mesh, 6 steps): 28 s on 16 vCPUs (AMD EPYC).", "RPBE single point with band energies, 2 runs (80 atoms, 3×3×3 k-mesh): 15 s (bands at 2 k-points) and 20 s (bands at 8 k-points) on 16 vCPUs (AMD EPYC).", "Together these used 35 vCPU-minutes."]}}